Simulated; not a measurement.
{"formula": "NaCuNiF6", "space_group": "P-31c", "property": "orbital make-up of the electronic states", "method": {"name": "r²SCAN+U (U = 3 eV on Cu and 2.4 eV on Ni), with Löwdin's projections of the states", "program": "our DFT code", "known_error": "In our tests on eleven compounds of Cr to Ni, VASP's U, which acts on other orbitals than our DFT code's, gave the d states 1 to 9 points more of the valence edge, in one made the lowest empty state another band's, and moved the d states' centre up by up to 0.4 eV and the anion's p down by up to 0.6 in the five where those were compared, while another choice of orbitals often changes a share by 10 to 60% of itself."}, "notes": ["Our DFT code projects the states on free atoms' orbitals, made orthogonal by Löwdin's method, and our own script averages over energy, so counts and shares are approximate.", "A shell's centre is the mean energy of the middle 80% of its filled states, over all its element's atoms, and its marks are the means around their 10% and 90% points. Its count includes its share of the bonds, so a formally empty shell has one too.", "What a shell has below the lowest energy that is counted, as in the 2s bands of N, O and F, is left out, so its count can be short.", "Energies are from the valence-band top, and states are counted down to −12 eV. A shell may have gaps between its marks, so its centre is a mean and needn't be a level. Weight in a distant band can pull a mark far out, and the centre too.", "The U lowers the filled states of the shell that it acts on and raises the empty ones, so these figures depend on its size.", "The shares of the highest filled and the lowest empty state are means over any states that are degenerate with them. Those within 0.3 eV can differ, since a flatter band nearby can outweigh that state.", "The rest of the states lies in shells that aren't named, such as most elements' outer s, or in no orbital, as between the atoms. Most metals' empty p shells aren't projected on, so their neighbours' counts and shares take in part of that weight.", "The remaining notes are on the crystal's structure and ground state.", "In our tests on five chlorides and bromides, the gap in r²SCAN with a U was up to 1.5 eV too narrow. We have tested no fluoride, whose gap may be several eV too narrow.", "r²SCAN+U can choose the wrong magnetic order, or give one to a crystal that really has none.", "Where Cu is beyond divalent, the gap and the moments can be false: r²SCAN with a U gave both to LaCuO₃, whose films are paramagnetic metals (Wang et al., arXiv:2504.07369, 2025)."], "caution": "The crystal's structure or ground state is in some doubt; see the notes after the results.", "structure": {"cell": {"a": 5.111, "c": 9.74}, "sites": [["Na", "2b", 0, 0, 0], ["Cu", "2c", "1/3", "2/3", 0.25], ["Ni", "2d", "2/3", "1/3", 0.25], ["F", "12i", 0.0161, 0.3677, 0.1421]], "relaxed_in": "r²SCAN+U (U = 3 eV on Cu and 2.4 eV on Ni)", "starting_structure": "a calculated one from the Alexandria database"}, "values": {"filled_shells": {"Cu 3d": {"electrons_per_atom": 8.7, "centre_eV": -5.31, "lower_mark_eV": -7.2, "upper_mark_eV": -2.4}, "Ni 3d": {"electrons_per_atom": 8.1, "centre_eV": -1.35, "lower_mark_eV": -4.4, "upper_mark_eV": 0.0}, "F 2p": {"electrons_per_atom": 5.7, "centre_eV": -2.64, "lower_mark_eV": -4.7, "upper_mark_eV": -1.0}}, "shares_within_0.3_eV_of_the_valence_band_top_percent": {"Ni 3d": 64, "F 2p": 34, "Cu 3d": 1, "the rest": 1}, "shares_within_0.3_eV_of_the_conduction_band_bottom_percent": {"Cu 3d": 57, "F 2p": 39, "Ni 3d": 1, "the rest": 3}, "shares_of_the_highest_filled_state_percent": {"Ni 3d": 72, "F 2p": 26, "Cu 3d": 1}, "shares_of_the_lowest_empty_state_percent": {"Cu 3d": 58, "F 2p": 38, "Ni 3d": 1, "the rest": 3}}, "ground_state": {"method": "r²SCAN+U", "program": "our DFT code", "energy_above_hull_meV_per_atom": 0, "magnetic_order": "antiferromagnetic", "kind_of_order_is_decided_in_this_method": false}, "notes_on_the_results": {"notes": ["The remaining notes are on the crystal's structure and ground state.", "The magnetic order is undecided, since the lowest states are too close to rank with confidence."]}, "run_times": {"this_property": ["Our DFT code, r²SCAN+U single point with density of states (18 atoms, 108 k-points, 1,014-point k-mesh for the density of states, spin-polarised): 95 s on 16 vCPUs (Intel Xeon)."]}}